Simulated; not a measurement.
{"formula": "Rb3K2AgF6", "space_group": "C2/m", "property": "electric field gradients and quadrupole couplings", "method": {"name": "r²SCAN", "program": "dft", "known_error": "In our tests on 74 crystals, 83 quadrupole couplings of various elements lay typically 10% from the measured ones, and within 25% four times in five, though small ones can be far off."}, "notes": ["The gradients are for atoms at rest. Vzz is the tensor's principal value of largest size. A coupling is the size of eQVzz/h, for the isotope's tabulated quadrupole moment Q (Stone, IAEA, INDC(NDS)-0833, 2021). A site's number counts its element's sites in the structure's order.", "The remaining notes are on the crystal's structure and ground state.", "r²SCAN puts Cu's and Ag's filled d levels too high, so such a compound's gap is typically 1 to 2 eV too narrow, and can close."], "structure": {"cell": {"a": 6.611, "b": 11.458, "c": 6.592, "beta": 109.51}, "sites": [["Rb", "2a", 0, 0, 0], ["Rb", "4g", 0, 0.3345, 0], ["K", "4h", 0, 0.167, 0.5], ["Ag", "2d", 0, 0.5, 0.5], ["F", "4i", 0.2541, 0, 0.7271], ["F", "8j", 0.2377, 0.3388, 0.7292]], "relaxed_in": "r²SCAN", "starting_structure": "a calculated one from the Alexandria database"}, "values": {"sites": {"Rb1": {"Vzz_1e21_V_per_m2": -4.71, "asymmetry": 0.32, "isotope": "87Rb", "quadrupole_coupling_size_MHz": 15.2, "highest_NQR_line_MHz": 7.72}, "Rb2": {"Vzz_1e21_V_per_m2": -3.77, "asymmetry": 0.1, "isotope": "87Rb", "quadrupole_coupling_size_MHz": 12.2, "highest_NQR_line_MHz": 6.09}, "K": {"Vzz_1e21_V_per_m2": 1.72, "asymmetry": 0.01, "Vzz_axis": "at 57° to its shortest bond (to F)", "isotope": "39K", "quadrupole_coupling_size_MHz": 2.51, "highest_NQR_line_MHz": 1.26}, "Ag": {"Vzz_1e21_V_per_m2": 1.76, "asymmetry": 0.23}, "F1": {"Vzz_1e21_V_per_m2": 3.03, "asymmetry": 0.06}, "F2": {"Vzz_1e21_V_per_m2": 2.93, "asymmetry": 0.04}}}, "ground_state": {"method": "r²SCAN", "program": "dft", "energy_above_hull_meV_per_atom": 31, "magnetic_order": "none"}, "run_times": {"this_property": ["r²SCAN single point with electric field gradients (12 atoms, 192 k-points): 39 s on 4 vCPUs (Intel Xeon)."]}}